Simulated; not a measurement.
{"formula": "NaZn2GaCl6", "space_group": "C2/c", "property": "electric field gradients and quadrupole couplings", "method": {"name": "r²SCAN+rVV10", "program": "dft", "known_error": "In our tests on 74 crystals, 83 quadrupole couplings of various elements lay typically 10% from the measured ones, and within 25% four times in five, though small ones can be far off."}, "notes": ["The gradients are for atoms at rest. Vzz is the tensor's principal value of largest size. A coupling is the size of eQVzz/h, for the isotope's tabulated quadrupole moment Q (Stone, IAEA, INDC(NDS)-0833, 2021). A site's number counts its element's sites in the structure's order.", "The remaining notes are on the crystal's structure and ground state.", "The gap of a halide in r²SCAN+rVV10 is typically 25 to 35% too narrow, by our tests."], "caution": "Some of these results are doubtful; see the notes after them.", "values": {"sites": {"Na": {"Vzz_1e21_V_per_m2": -0.68, "asymmetry": 0.09, "isotope": "23Na", "quadrupole_coupling_size_MHz": 1.71, "highest_NQR_line_MHz": 0.855}, "Zn": {"Vzz_1e21_V_per_m2": 3.18, "asymmetry": 0.93, "isotope": "67Zn", "quadrupole_coupling_size_MHz": 9.38, "highest_NQR_line_MHz": 2.51}, "Ga": {"Vzz_1e21_V_per_m2": 1.18, "asymmetry": 0.99, "isotope": "69Ga", "quadrupole_coupling_size_MHz": 4.86, "highest_NQR_line_MHz": 2.8}, "Cl1": {"Vzz_1e21_V_per_m2": 12.6, "asymmetry": 0.33, "Vzz_axis": "towards a neighbouring Zn", "isotope": "35Cl", "quadrupole_coupling_size_MHz": 24.8, "highest_NQR_line_MHz": 12.6}, "Cl2": {"Vzz_1e21_V_per_m2": 11.1, "asymmetry": 0.06, "Vzz_axis": "towards a neighbouring Zn", "isotope": "35Cl", "quadrupole_coupling_size_MHz": 22.0, "highest_NQR_line_MHz": 11.0}, "Cl3": {"Vzz_1e21_V_per_m2": -11.3, "asymmetry": 0.86, "Vzz_axis": "at 88° to its shortest bond (to Zn)", "isotope": "35Cl", "quadrupole_coupling_size_MHz": 22.3, "highest_NQR_line_MHz": 12.4}}}, "structure": {"cell": {"a": 12.845, "b": 12.348, "c": 6.537, "beta": 98.25}, "sites": [["Na", "4e", 0, 0.2183, 0.25], ["Zn", "8f", 0.1973, 0.089, 0.7916], ["Ga", "4e", 0, 0.5968, 0.25], ["Cl", "8f", 0.1219, 0.2318, 0.6246], ["Cl", "8f", 0.1278, 0.3951, 0.1622], ["Cl", "8f", 0.1407, 0.0674, 0.1111]], "relaxed_in": "r²SCAN+rVV10", "starting_structure": "a calculated one from the Alexandria database"}, "ground_state": {"method": "r²SCAN+rVV10", "program": "dft", "energy_above_hull_meV_per_atom": 74, "magnetic_order": "none"}, "notes_on_the_results": {"notes": ["By Löwdin's projections, Cl1's p orbital along the axis of Vzz holds 1.76 electrons, and the two across it 1.93 each on average; Cl2's p orbital along the axis of Vzz holds 1.78 electrons, and the two across it 1.91 each on average; Cl3's p orbital along the axis of Vzz holds 1.98 electrons, and the two across it 1.85 each on average. These counts move charge from anions to cations, so they compare only between sites with like neighbours, and to about 0.03 electron. In our tests an imbalance of under 0.2 electron followed the gradient poorly.", "Where the asymmetry is near 1, Vzz's sign and axis say little."]}, "run_times": {"this_property": ["r²SCAN+rVV10 single point with electric field gradients (20 atoms, 75 k-points): 20 s on 16 vCPUs (Intel Xeon).", "r²SCAN+rVV10 single point (20 atoms, 75 k-points): 26 s on 16 vCPUs (Intel Xeon).", "Together these used 12 vCPU-minutes."]}}